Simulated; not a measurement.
{"formula": "Cs2Pa2USe6", "space_group": "C2/m", "property": "relaxed structure and formation energy", "method": {"name": "r²SCAN+rVV10", "program": "dft", "known_error": "On compounds of Pa to Cm in our tests, with or without rVV10, it missed over 50 measured formation enthalpies by 0.07 to 0.08 eV per atom and 147 volumes by 2.2% on average. Its competing phases and elements may have used any of our builds. Put on one zero, their energies agreed within 0.13 meV per atom in nine of ten, but about one magnetic run in fifty ended in another state."}, "notes": ["A learned potential took the relaxation's first steps, and DFT finished it. No distortion of lower symmetry was looked for, except any that an order of spins or orbitals brings, so the crystal may be unstable against one.", "The values with spin–orbit coupling rest on a further run, with no atom moved and the spins started along c. All the others leave it out. With Pa to Cm we haven't tested the coupling's effect on the formation energy against measurement, and it can differ much between functionals and between programs.", "The hull is built from a list of measured and predicted phases of these elements, in the same method. Most of those were relaxed by a learned potential and then loosely by DFT, which in a few left the potential's cell as it was.", "In our tests the cohesive energies of Th to Cm missed by up to 1 eV per atom.", "A label such as Se1 counts that element's sites, in the structure's order.", "The formation energy is relative to bcc Cs, tetragonal Pa, α-U and trigonal Se.", "Our list of phases has no other structure of this formula, so none was compared.", "Few compounds of Pa have been made, so a missing competing phase is likelier than usual.", "A partly filled 5f shell has several states in r²SCAN, and a calculation can end in one that is up to 0.1 eV per atom above the lowest, with another gap and another ranking of the magnetic orders.", "The moments on protactinium and uranium are the spins alone, without the orbital moment, which opposes the spin and is usually as large or larger. The real moments on protactinium and uranium, and their order, may be quite different, or they may vanish.", "Protactinium and uranium have no stable isotopes, so this crystal is radioactive.", "r²SCAN+rVV10 can give a metal moments that are too large, or that the real one lacks, and can choose the wrong order."], "caution": "Some of these results are doubtful; see the notes after them.", "values": {"formation_energy_eV_per_atom": -1.606, "energy_above_hull_meV_per_atom": 28, "cohesive_energy_eV_per_atom": 5.01, "band_gap_eV": 0.0, "states_at_fermi_level_per_eV_per_atom": 0.27, "unenhanced_sommerfeld_coefficient_mJ_per_K2_per_mol_of_atoms": 0.63, "density_g_per_cm3": 6.05, "volume_Å3_per_atom": 35.92, "magnetic_order": "ferromagnetic", "kind_of_order_is_decided_in_this_method": false, "net_moment_μB_per_formula_unit": 6.0, "formation_energy_with_spin_orbit_eV_per_atom": -1.594, "band_gap_with_spin_orbit_eV": 0.0, "states_at_fermi_level_with_spin_orbit_per_eV_per_atom": 0.36, "dimensions_of_bonding": 3, "is_polar": false, "nearest_neighbours_Å": {"Pa–Se": 2.9, "U–Se": 2.95, "Cs–Se": 3.59}, "neighbours": {"Cs": "6 Se (2 at 3.59, 2 at 3.60 and 2 at 3.61 Å)", "Pa": "6 Se (2 at 2.90, 2 at 2.91 and 2 at 2.92 Å) [PaSe₆ octahedron, angles 86 to 93°]", "U": "6 Se at 2.95 Å [USe₆ octahedron, angles 86 to 94°]", "Se1": "2 Pa at 2.90 Å, 1 U at 2.95 Å and 2 Cs at 3.60 Å", "Se2": "2 Pa at 2.91 and 2.92 Å, 1 U at 2.95 Å and 2 Cs at 3.59 and 3.61 Å"}, "lowest_mixture_of_other_formulas": [{"formula": "Cs2Pa2Se5", "space_group": "Cmce", "share_of_atoms": 0.409, "formation_energy_eV_per_atom": -1.666, "structure_is_from": "Alexandria"}, {"formula": "CsUSe2", "space_group": "P6_3/mmc", "share_of_atoms": 0.364, "formation_energy_eV_per_atom": -1.624, "structure_is_from": "Alexandria"}, {"formula": "Pa2Se3", "space_group": "Pnma", "share_of_atoms": 0.227, "formation_energy_eV_per_atom": -1.588, "structure_is_by_analogy": true}], "energy_above_that_mixture_meV_per_atom": 28}, "structure": {"cell": {"a": 7.32, "b": 12.63, "c": 8.873, "beta": 105.55}, "sites": [["Cs", "4g", 0, 0.1675, 0], ["Pa", "4h", 0, 0.3369, 0.5], ["U", "2c", 0, 0, 0.5], ["Se", "4i", 0.2728, 0, 0.3076], ["Se", "8j", 0.229, 0.1701, 0.6868]], "relaxed_in": "r²SCAN+rVV10", "before_relaxation": {"source": "a calculated one from the Alexandria database", "space_group": "C2/m", "cell": {"a": 7.193, "b": 12.467, "c": 9.053, "beta": 105.3}, "sites": [["Cs", "4g", 0, 0.1663, 0], ["Pa", "4h", 0, 0.3341, 0.5], ["U", "2c", 0, 0, 0.5], ["Se", "4i", 0.2741, 0, 0.312], ["Se", "8j", 0.2302, 0.168, 0.6868]]}}, "notes_on_the_results": {"notes": ["The states at the Fermi level are averaged over about 0.1 eV. Its bands overlap so little that this average may be what gives it most of them, so they and the Sommerfeld coefficient are only rough.", "Through its 6 Se, Pa shares edges with 3 Pa and 3 U. Through its 6 Se, U shares edges with 6 Pa. That count leaves out Cs.", "The magnetic order is undecided, since the lowest states are too close to rank with confidence.", "It has no gap, as the valence and conduction bands overlap, by at least 0.04 eV. r²SCAN puts the filled 5f levels of protactinium and uranium too high and the empty ones too low, which can close a gap, and then makes its magnetic order unreliable.", "With spin–orbit coupling it has no gap, as the valence and conduction bands, of both spins together, touch. Without it there is none, as they overlap by at least 0.04 eV."]}, "run_times": {"relaxation_and_ground_state": ["The learned potential PET-OMat, first guess at the structure, which DFT may not use (11 atoms): 9 s on 4 vCPUs (AMD EPYC).", "r²SCAN+rVV10 single point (11 atoms, 30 k-points, spin-polarised): 1.9 min on 4 vCPUs (AMD EPYC).", "r²SCAN+rVV10 single point, 13 runs (spin-polarised, light settings): from 40 s (11 atoms, 135 k-points) to 15 min (44 atoms, 32 k-points) on 16 vCPUs, summing to 42 min.", "r²SCAN+rVV10 relaxation, 5 runs (spin-polarised): from 4.5 min (11 atoms, 100 k-points, 5 steps) to 19 min (11 atoms, 96 k-points, 11 steps) on 16 vCPUs, summing to 40 min.", "r²SCAN+rVV10 single point, 5 runs (light settings): from 8 s (11 atoms, 135 k-points) to 1.9 min (22 atoms, 64 k-points, spin-polarised) on 16 vCPUs, summing to 4.8 min.", "r²SCAN+rVV10 single point with band energies, 5 runs (11 atoms, 240 k-points, spin-polarised): from 96 s (bands at 17 k-points) to 6.2 min (bands at 41 k-points) on 16 vCPUs, summing to 17 min.", "r²SCAN+rVV10 single point with density of states (11 atoms, 48 k-points, 384-point k-mesh for the density of states, spin-polarised): 2.2 min on 16 vCPUs (Intel Xeon).", "r²SCAN+rVV10+SOC single point with density of states (11 atoms, 48 k-points, 384-point k-mesh for the density of states): 23 min on 16 vCPUs (Intel Xeon).", "r²SCAN+rVV10+SOC single point with band energies (11 atoms, 48 k-points, bands at 16 k-points): 8.6 min on 16 vCPUs (AMD EPYC).", "Together these used 37 vCPU-hours."]}}